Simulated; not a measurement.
{"formula": "NbPd3", "space_group": "P6_3/mmc", "property": "optical response and colour of a metal", "method": {"name": "r²SCAN", "program": "dft", "known_error": "In our tests on 21 metals, its reflectance near 633 nm missed the measured one by 4 percentage points in the median, but by 19 to 28 in copper, TiN and AuAl₂, and in an earlier test by 38 in VN."}, "notes": ["The spectrum is that of independent particles, without local fields or spin–orbit coupling. The free electrons' damping isn't calculated, but taken as 0.1 eV. The transitions between bands are smeared by 0.1 eV, and their lifetimes, which would smooth peaks and dips, are left out.", "A reflectance is a flat surface's at normal incidence, and the colour is that of its mirror reflection in daylight. They and ε are means over polarisations. The film is free-standing and has that mean ε, and the sunlight is AM1.5G. The sphere is far smaller than the wavelength, and a value for a range is a mean over photon energy. The dip is the lowest clear local minimum from 390 to 750 nm, and its place is only rough.", "The lowest plasmon is taken as the first energy at which ε₁ rises through zero with an ε₂ under 2, or under 5 if that zero is sharp. The strongest peak of energy loss can lie far higher. Over 8 eV ε₁ often grazes zero, so the plasmon can be many eV wide, and another zero could have counted. Its energy hasn't been tested against measurement."], "values": {"unscreened_plasma_energy_of_free_electrons_eV": 3.93, "least_unscreened_plasma_energy_over_polarisations_eV": 3.05, "polarisation_of_plasmon_and_onset": "across c", "lowest_plasmon_eV": 9.3, "interband_onset_eV": null, "reflectance_percent": {"450 nm": 62, "550 nm": 61, "633 nm": 64, "650 nm": 64}, "permittivity_at_633_nm": {"ε1": 7.4, "ε2": 46}, "dip_in_reflectance": {"wavelength_nm": 480, "reflectance_percent": 60}, "interband_ε2": {"0.5 eV": 27, "0.75 eV": 21, "1 eV": 22, "1.25 eV": 34, "1.5 eV": 29, "2 eV": 43, "3 eV": 27, "5 eV": 7.3}, "colour_CIELAB": {"L*": 83, "a*": 1, "b*": 0, "C*": 1}, "sunlight_absorbed_by_an_opaque_piece_percent": 40, "daylight_through_a_10_nm_film_percent": 10, "width_of_hyperbolic_range_eV": 0.0, "absorption_of_a_small_sphere_in_water_um2_per_um3": {"400 to 700 nm": 7.6, "700 to 1350 nm": 2.5}, "mean_interband_ε2_from_800_to_2500_nm": 26}, "structure": {"cell": {"a": 5.511, "c": 4.653}, "sites": [["Nb", "2c", "1/3", "2/3", 0.25], ["Pd", "6h", 0.832, 0.664, 0.25]], "relaxed_in": "r²SCAN", "starting_structure": "a calculated one from the Alexandria database"}, "ground_state": {"method": "r²SCAN", "program": "dft", "energy_above_hull_meV_per_atom": 30, "magnetic_order": "none"}, "notes_on_the_results": {"notes": ["The free electrons' plasma energy is 3.93 eV (4.3 across c and 3.1 along c). The plasmon is given for light polarised across c, where the crystal conducts best. That polarisation's ε₁ first rises through zero at 0.72 eV, but with an ε₂ of 32 that is too damped to count as a plasmon. The lowest zero that is sharp, or has little loss, is the plasmon at 9.30 eV.", "Up to 8 eV, the mean ε₂ of the transitions between bands has a local peak of 48 at 1.9 eV. For light polarised across c, the ε₂ of the transitions between bands is already over 1 at 0.3 eV, the lowest energy that is looked at, so no onset is given. A clear window, in which it stays under 1 just above the plasmon, is looked for only where the plasmon lies under 5 eV.", "At 633 nm, depending on the polarisation, it reflects 63% across c and 66% along c, a contrast of 2 points by the unrounded values.", "The absorption of a small sphere of it in water has no strong, clear peak between 0.5 and 5 eV, but rises to 64 μm² per μm³ by 5 eV. The sphere's plasmon needs ε₁ near −3.5 and a small ε₂.", "From 2.33 eV to 2.94 eV, ε₁ is negative for one polarisation and positive for another, and that is the widest of several such stretches. But to count as hyperbolic it has to be larger in size than ε₂ in both, and no such range is 0.05 eV wide. Within that stretch it comes nearest at 2.79 eV, where ε is −6.1 + 31i across c and 6.7 + 33i along c.", "The remaining notes are on the crystal's structure and ground state.", "The crystal lies 30 meV per atom above another structure of this formula, one from the Materials Project in space group Pmmn."]}, "run_times": {"this_property": ["r²SCAN single point with independent-particle optics (8 atoms, 640 k-points, 146 bands, k·p interpolation between the k-points): 77 s on 4 vCPUs (Intel Xeon)."]}}